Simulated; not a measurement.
{"formula": "V2Mn2Co2GeSi", "space_group": "P-4m2", "property": "relaxed structure and formation energy", "method": {"name": "r²SCAN", "program": "dft", "known_error": "On magnetic metals in our tests, it missed measured formation enthalpies by 0.08 eV per atom and volumes by 2% on average. Its competing phases and elements may have used any of our builds. Put on one zero, their energies agreed within 0.13 meV per atom in nine of ten, but about one magnetic run in fifty ended in another state."}, "notes": ["A learned potential took the relaxation's first steps, and DFT finished it. No distortion of lower symmetry was looked for, except any that an order of spins or orbitals brings, so the crystal may be unstable against one.", "The hull is built from a list of measured and predicted phases of these elements, in the same method. Most of those were relaxed by a learned potential and then loosely by DFT, which in a few left the potential's cell as it was.", "In our tests the cohesive energies of 22 transition metals missed by 0.4 eV per atom on average, and a compound carries its elements' errors in proportion.", "The states at the Fermi level are averaged over about 0.1 eV.", "A label such as V1 counts that element's sites, in the structure's order.", "Our list of phases has no other structure of this formula, so none was compared.", "r²SCAN puts the magnetic metals Cr, Fe and Co too low in energy beside many of their compounds, so one that has been made can seem unstable, most of all where that element is among its competing phases. In our tests, the formation energies of CoSb, Co₂P, Zr₂Co, HfCo₂, FeGe, FeSi and Cr₃Si lay about 0.1 to 0.2 eV per atom above measured ones, but those of Pt's alloys with Cr or Fe (CrPt₃, FePt, FePt₃ and Fe₃Pt) lay about as far below.", "r²SCAN can give a metal moments that are too large, or that the real one lacks, and can choose the wrong order."], "structure": {"cell": {"a": 4.011, "c": 5.689}, "sites": [["V", "1a", 0, 0, 0], ["V", "1c", 0.5, 0.5, 0.5], ["Mn", "2g", 0, 0.5, 0.254], ["Co", "2g", 0, 0.5, 0.7436], ["Ge", "1b", 0.5, 0.5, 0], ["Si", "1d", 0, 0, 0.5]], "relaxed_in": "r²SCAN", "before_relaxation": {"source": "a calculated one from the Open Quantum Materials Database", "space_group": "P-4m2", "cell": {"a": 4.021, "c": 5.691}, "sites": [["V", "1a", 0, 0, 0], ["V", "1c", 0.5, 0.5, 0.5], ["Mn", "2g", 0, 0.5, 0.2546], ["Co", "2g", 0, 0.5, 0.7453], ["Ge", "1b", 0.5, 0.5, 0], ["Si", "1d", 0, 0, 0.5]]}}, "values": {"formation_energy_eV_per_atom": -0.277, "energy_above_hull_meV_per_atom": 145, "cohesive_energy_eV_per_atom": 4.5, "band_gap_eV": 0.0, "states_at_fermi_level_per_eV_per_atom": 0.47, "unenhanced_sommerfeld_coefficient_mJ_per_K2_per_mol_of_atoms": 1.12, "density_g_per_cm3": 7.81, "volume_Å3_per_atom": 11.44, "magnetic_order": "ferrimagnetic", "kind_of_order_is_decided_in_this_method": true, "net_moment_μB_per_formula_unit": 2.0, "dimensions_of_bonding": 3, "is_polar": false, "nearest_neighbours_Å": {"Co–Si": 2.44, "V–Co": 2.44, "V–Mn": 2.45, "Mn–Ge": 2.47}, "neighbours": {"V1": "4 Mn at 2.47 Å, 4 Co at 2.48 Å, 4 Ge at 2.84 Å and 2 Si at 2.84 Å", "V2": "4 Co at 2.44 Å, 4 Mn at 2.45 Å, 4 Si at 2.84 Å and 2 Ge at 2.84 Å", "Mn": "4 V (2 at 2.45 and 2 at 2.47 Å), 2 Si at 2.45 Å, 2 Ge at 2.47 Å and 6 Co (1 at 2.79, 4 at 2.84 and 1 at 2.90 Å)", "Co": "4 V (2 at 2.44 and 2 at 2.48 Å), 2 Si at 2.44 Å, 2 Ge at 2.48 Å and 6 Mn (1 at 2.79, 4 at 2.84 and 1 at 2.90 Å)", "Ge": "4 Mn at 2.47 Å, 4 Co at 2.48 Å and 6 V at 2.84 Å", "Si": "4 Co at 2.44 Å, 4 Mn at 2.45 Å and 6 V at 2.84 Å"}, "shortest_distances_of_other_pairs_Å": {"Co–Co": 3.97, "Mn–Mn": 3.98}, "lowest_mixture_of_other_formulas": [{"formula": "Co2MnSi", "space_group": "Fm-3m", "share_of_atoms": 0.357, "formation_energy_eV_per_atom": -0.49, "structure_is_from": "the Materials Project"}, {"formula": "V5Ge2Si", "space_group": "I4/mcm", "share_of_atoms": 0.286, "formation_energy_eV_per_atom": -0.508, "structure_is_by_analogy": true}, {"formula": "Mn2Co", "space_group": "I4/mmm", "share_of_atoms": 0.214, "formation_energy_eV_per_atom": -0.227, "structure_is_from": "our own calculations"}, {"formula": "V5Ge3", "space_group": "I4/mcm", "share_of_atoms": 0.114, "formation_energy_eV_per_atom": -0.422, "structure_is_from": "the Materials Project"}, {"formula": "Mn5Ge3", "space_group": "P6_3/mcm", "share_of_atoms": 0.029, "formation_energy_eV_per_atom": -0.193, "structure_is_from": "the Materials Project"}], "energy_above_that_mixture_meV_per_atom": 145}, "notes_on_the_results": {"notes": ["The formation energy is relative to bcc V, antiferromagnetic δ-Mn (lower in r²SCAN than its usual form), ferromagnetic fcc Co (lower in r²SCAN than its usual form), diamond Ge and diamond Si."]}, "run_times": {"relaxation_and_ground_state": ["The learned potential PET-OMat, first guess at the structure, which DFT may not use (8 atoms): 7 s on 4 vCPUs (AMD EPYC).", "r²SCAN single point, 2 runs (8 atoms, spin-polarised): 79 s (490 k-points, light settings) and 2.5 min (96 k-points) on 4 vCPUs (Intel Xeon).", "r²SCAN relaxation, 4 runs (spin-polarised): from 10 s (8 atoms, 392 k-points, 7 steps) to 64 s (16 atoms, 200 k-points, 7 steps) on 16 vCPUs, summing to 1.8 min.", "r²SCAN single point, 29 runs (8 atoms): from 11 s (490 k-points, light settings) to 68 s (490 k-points, spin-polarised, light settings) on 4 vCPUs (Intel Xeon), summing to 17 min.", "r²SCAN single point, 6 runs (spin-polarised): from 11 s (8 atoms, 972 k-points) to 55 s (16 atoms, 245 k-points, light settings) on 16 vCPUs, summing to 2.5 min.", "r²SCAN single point with band energies (8 atoms, 864 k-points, bands at 205 k-points, spin-polarised): 13 s on 16 vCPUs (AMD EPYC).", "r²SCAN single point with band energies (8 atoms, 864 k-points, bands at 6 k-points, spin-polarised): 28 s on 4 vCPUs (Intel Xeon).", "Together these used 2.7 vCPU-hours."]}}